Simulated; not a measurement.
{"formula": "K4HI2Cl", "space_group": "P2/m", "property": "relaxed structure and formation energy", "method": {"name": "r²SCAN+rVV10", "program": "dft"}, "notes": ["A learned potential took the relaxation's first steps, and DFT finished it. No distortion of lower symmetry was looked for, except any that an order of spins or orbitals brings, so the crystal may be unstable against one.", "The values with spin–orbit coupling rest on a further run, with no atom moved. All the others leave it out.", "The hull is built from a list of measured and predicted phases of these elements, in the same method. Most of those were relaxed by a learned potential and then loosely by DFT, which in a few left the potential's cell as it was.", "A label such as K1 counts that element's sites, in the structure's order.", "The formation energy is relative to bcc K, H₂ molecules, solid I₂ and Cl₂ molecules.", "Our list of phases has no other structure of this formula, so none was compared.", "The gap in r²SCAN+rVV10 is typically 20 to 30% too narrow, by our tests."], "values": {"formation_energy_eV_per_atom": -1.453, "energy_above_hull_meV_per_atom": 43, "cohesive_energy_eV_per_atom": 2.73, "band_gap_eV": 4.19, "gap_is_direct": false, "least_direct_gap_eV": 4.26, "density_g_per_cm3": 2.66, "volume_Å3_per_atom": 34.82, "magnetic_order": "none", "formation_energy_with_spin_orbit_eV_per_atom": -1.446, "band_gap_with_spin_orbit_eV": 4.18, "least_direct_gap_with_spin_orbit_eV": 4.26, "dimensions_of_bonding": 3, "is_polar": false, "nearest_neighbours_Å": {"K–H": 3.05, "K–Cl": 3.14, "K–I": 3.41}, "neighbours": {"K1": "1 H at 3.05 Å, 2 Cl at 3.14 Å and 3 I (2 at 3.41 and 1 at 3.49 Å) [KHCl₂I₃ octahedron, uneven bonds, angles 84 to 96°]", "K2": "2 H at 3.08 Å, 1 Cl at 3.14 Å and 3 I (1 at 3.41 and 2 at 3.47 Å) [KH₂ClI₃ octahedron, uneven bonds, angles 83 to 97°]", "H": "6 K (2 at 3.05 and 4 at 3.08 Å)", "I1": "6 K at 3.41 Å", "I2": "6 K (4 at 3.47 and 2 at 3.49 Å)", "Cl": "6 K at 3.14 Å"}, "lowest_mixture_of_other_formulas": [{"formula": "KI", "space_group": "Fm-3m", "share_of_atoms": 0.5, "formation_energy_eV_per_atom": -1.693, "structure_is_from": "the Materials Project"}, {"formula": "KCl", "space_group": "Fm-3m", "share_of_atoms": 0.25, "formation_energy_eV_per_atom": -2.288, "structure_is_from": "the Materials Project"}, {"formula": "KH", "space_group": "Fm-3m", "share_of_atoms": 0.25, "formation_energy_eV_per_atom": -0.309, "structure_is_from": "the Materials Project"}], "energy_above_that_mixture_meV_per_atom": 43}, "structure": {"cell": {"a": 7.965, "b": 4.603, "c": 8.045, "beta": 109.18}, "sites": [["K", "2m", 0.2538, 0, 0.787], ["K", "2n", 0.2303, 0.5, 0.2106], ["H", "1a", 0, 0, 0], ["I", "1f", 0, 0.5, 0.5], ["I", "1g", 0.5, 0, 0.5], ["Cl", "1e", 0.5, 0.5, 0]], "relaxed_in": "r²SCAN+rVV10", "before_relaxation": {"source": "a calculated one from the Alexandria database", "space_group": "P2/m", "cell": {"a": 8.11, "b": 4.689, "c": 8.235, "beta": 109.04}, "sites": [["K", "2m", 0.2529, 0, 0.7852], ["K", "2n", 0.2316, 0.5, 0.2134], ["H", "1a", 0, 0, 0], ["I", "1f", 0, 0.5, 0.5], ["I", "1g", 0.5, 0, 0.5], ["Cl", "1e", 0.5, 0.5, 0]]}}, "notes_on_the_results": {"notes": ["No moments survive from a start with parallel spins.", "The band gap is indirect, from the zone-boundary point k = (0, 0.5, 0) to the zone-boundary point k = (0.5, 0, 0). The least direct gap lies at the zone-boundary point k = (0, 0.5, 0). Here k is in the reciprocal axes of the conventional cell."], "on_the_method": {"known_error": "On compounds with a large volume per atom in our tests, it missed measured formation enthalpies by 0.06 eV per atom and volumes by 1.7% on average. Its competing phases and elements may have used any of our builds. Put on one zero, their energies agreed within 0.13 meV per atom in nine of ten, but about one magnetic run in fifty ended in another state."}}, "run_times": {"relaxation_and_ground_state": ["The learned potential PET-MAD, first guess at the structure, which DFT may not use (8 atoms): 10 s on 4 vCPUs (Intel Xeon).", "r²SCAN+rVV10 single point, 2 runs (8 atoms, 32 k-points): 11 s and 14 s (spin-polarised) on 4 vCPUs (Intel Xeon).", "r²SCAN+rVV10 relaxation (8 atoms, 32 k-points, 5 steps): 20 s on 4 vCPUs (Intel Xeon).", "r²SCAN+rVV10 relaxation (8 atoms, 128 k-points, 2 steps): 13 s on 16 vCPUs (Intel Xeon).", "r²SCAN+rVV10 single point with band energies (8 atoms, 32 k-points, bands at 96 k-points): 7 s on 16 vCPUs (Intel Xeon).", "r²SCAN+rVV10 single point with band energies, 2 runs (8 atoms, 32 k-points): 13 s (bands at 11 k-points) and 16 s (bands at 27 k-points) on 4 vCPUs (Intel Xeon).", "r²SCAN+rVV10+SOC single point with band energies (8 atoms, 32 k-points, bands at 10 k-points): 9 s on 16 vCPUs (Intel Xeon).", "Together these used 13 vCPU-minutes."]}}